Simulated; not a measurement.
{"formula": "C16H15F3N2S", "space_group": "P-1", "property": "electric field gradients and quadrupole couplings", "method": {"name": "r²SCAN+rVV10", "program": "dft", "known_error": "In our tests on 74 crystals, 83 quadrupole couplings of various elements lay typically 10% from the measured ones, and within 25% four times in five, though small ones can be far off."}, "notes": ["The gradients are for atoms at rest. Vzz is the tensor's principal value of largest size. A coupling is the size of eQVzz/h, for the isotope's tabulated quadrupole moment Q (Stone, IAEA, INDC(NDS)-0833, 2021). A site's number counts its element's sites in the structure's order.", "Our tests had no ²H, and no ¹⁴N in a molecule. Where water or a CH₃, NH₃ or NH₄ group turns, a measured coupling is an average, and can be far smaller.", "The remaining notes are on the crystal's structure and ground state.", "In a crystal of molecules, the gap in r²SCAN+rVV10 was typically 35 to 45% narrower than by G₀W₀ in our tests."], "caution": "The crystal's structure or ground state is in some doubt; see the notes after the results.", "structure": {"cell": {"a": 6.509, "b": 6.993, "c": 16.333, "alpha": 76.07, "beta": 82.63, "gamma": 94.58}, "sites": [["C", "2i", 0.0583, 0.2963, 0.2424], ["C", "2i", 0.0166, 0.6351, 0.8338], ["C", "2i", 0.0203, 0.8549, 0.1661], ["C", "2i", 0.0483, 0.8249, 0.2508], ["C", "2i", 0.0697, 0.7345, 0.6798], ["C", "2i", 0.2321, 0.6183, 0.4169], ["C", "2i", 0.2231, 0.5958, 0.8309], ["C", "2i", 0.1907, 0.9144, 0.1013], ["C", "2i", 0.2468, 0.8565, 0.2723], ["C", "2i", 0.2738, 0.8325, 0.3641], ["C", "2i", 0.3066, 0.531, 0.9134], ["C", "2i", 0.2776, 0.6966, 0.6775], ["C", "2i", 0.3538, 0.6234, 0.7539], ["C", "2i", 0.3893, 0.9441, 0.1218], ["C", "2i", 0.4168, 0.9158, 0.2069], ["C", "2i", 0.4217, 0.3236, 0.4303], ["H", "2i", 0.0851, 0.219, 0.6986], ["H", "2i", 0.1348, 0.167, 0.85], ["H", "2i", 0.0116, 0.7906, 0.6202], ["H", "2i", 0.0827, 0.3847, 0.1057], ["H", "2i", 0.0786, 0.5517, 0.4111], ["H", "2i", 0.1661, 0.9163, 0.3944], ["H", "2i", 0.2168, 0.2598, 0.2408], ["H", "2i", 0.2329, 0.6107, 0.4845], ["H", "2i", 0.1676, 0.9375, 0.0352], ["H", "2i", 0.4315, 0.892, 0.3685], ["H", "2i", 0.3797, 0.8868, 0.5593], ["H", "2i", 0.5102, 0.5838, 0.3427], ["H", "2i", 0.4285, 0.055, 0.7772], ["H", "2i", 0.5146, 0.5953, 0.7536], ["H", "2i", 0.477, 1.0082, 0.9282], ["N", "2i", 0.3926, 0.5057, 0.3879], ["N", "2i", 0.4076, 0.7551, 0.598], ["S", "2i", 0.2545, 0.1932, 0.5175], ["F", "2i", 0.2341, 0.3415, 0.956], ["F", "2i", 0.2494, 0.6437, 0.967], ["F", "2i", 0.5157, 0.5423, 0.9023]], "relaxed_in": "r²SCAN+rVV10", "starting_structure": "a measured one from the Crystallography Open Database"}, "values": {"sites": {"C1": {"Vzz_1e21_V_per_m2": 3.19, "asymmetry": 0.04}, "C2": {"Vzz_1e21_V_per_m2": 2.88, "asymmetry": 0.17}, "C3": {"Vzz_1e21_V_per_m2": 3.03, "asymmetry": 0.15}, "C4": {"Vzz_1e21_V_per_m2": 2.59, "asymmetry": 0.26}, "C5": {"Vzz_1e21_V_per_m2": 2.68, "asymmetry": 0.25}, "C6": {"Vzz_1e21_V_per_m2": 3.4, "asymmetry": 0.21}, "C7": {"Vzz_1e21_V_per_m2": -1.93, "asymmetry": 0.8}, "C8": {"Vzz_1e21_V_per_m2": 2.85, "asymmetry": 0.16}, "C9": {"Vzz_1e21_V_per_m2": 2.83, "asymmetry": 0.32}, "C10": {"Vzz_1e21_V_per_m2": -0.85, "asymmetry": 0.71}, "C11": {"Vzz_1e21_V_per_m2": -4.11, "asymmetry": 0.02}, "C12": {"Vzz_1e21_V_per_m2": -2.86, "asymmetry": 0.07}, "C13": {"Vzz_1e21_V_per_m2": 2.34, "asymmetry": 0.12}, "C14": {"Vzz_1e21_V_per_m2": 3.01, "asymmetry": 0.15}, "C15": {"Vzz_1e21_V_per_m2": 2.56, "asymmetry": 0.31}, "C16": {"Vzz_1e21_V_per_m2": 2.42, "asymmetry": 0.64}, "H1": {"Vzz_1e21_V_per_m2": 2.84, "asymmetry": 0.07, "isotope": "2H", "quadrupole_coupling_size_MHz": 0.196, "highest_NQR_line_MHz": 0.151}, "H2": {"Vzz_1e21_V_per_m2": 2.91, "asymmetry": 0.06, "isotope": "2H", "quadrupole_coupling_size_MHz": 0.201, "highest_NQR_line_MHz": 0.153}, "H3": {"Vzz_1e21_V_per_m2": 2.76, "asymmetry": 0.07, "isotope": "2H", "quadrupole_coupling_size_MHz": 0.191, "highest_NQR_line_MHz": 0.146}, "H4": {"Vzz_1e21_V_per_m2": 2.87, "asymmetry": 0.08, "isotope": "2H", "quadrupole_coupling_size_MHz": 0.198, "highest_NQR_line_MHz": 0.152}, "H5": {"Vzz_1e21_V_per_m2": 2.69, "asymmetry": 0.05, "isotope": "2H", "quadrupole_coupling_size_MHz": 0.186, "highest_NQR_line_MHz": 0.142}, "H6": {"Vzz_1e21_V_per_m2": 2.72, "asymmetry": 0.03, "isotope": "2H", "quadrupole_coupling_size_MHz": 0.188, "highest_NQR_line_MHz": 0.142}, "H7": {"Vzz_1e21_V_per_m2": 2.93, "asymmetry": 0.05, "isotope": "2H", "quadrupole_coupling_size_MHz": 0.202, "highest_NQR_line_MHz": 0.154}, "H8": {"Vzz_1e21_V_per_m2": 2.69, "asymmetry": 0.06, "isotope": "2H", "quadrupole_coupling_size_MHz": 0.186, "highest_NQR_line_MHz": 0.142}, "H9": {"Vzz_1e21_V_per_m2": 2.91, "asymmetry": 0.07, "isotope": "2H", "quadrupole_coupling_size_MHz": 0.201, "highest_NQR_line_MHz": 0.154}, "H10": {"Vzz_1e21_V_per_m2": 2.68, "asymmetry": 0.02, "isotope": "2H", "quadrupole_coupling_size_MHz": 0.185, "highest_NQR_line_MHz": 0.14}, "H11": {"Vzz_1e21_V_per_m2": 2.91, "asymmetry": 0.22, "isotope": "2H", "quadrupole_coupling_size_MHz": 0.201, "highest_NQR_line_MHz": 0.162}, "H12": {"Vzz_1e21_V_per_m2": 3.59, "asymmetry": 0.2, "isotope": "2H", "quadrupole_coupling_size_MHz": 0.248, "highest_NQR_line_MHz": 0.199}, "H13": {"Vzz_1e21_V_per_m2": 2.84, "asymmetry": 0.07, "isotope": "2H", "quadrupole_coupling_size_MHz": 0.196, "highest_NQR_line_MHz": 0.151}, "H14": {"Vzz_1e21_V_per_m2": 2.88, "asymmetry": 0.07, "isotope": "2H", "quadrupole_coupling_size_MHz": 0.199, "highest_NQR_line_MHz": 0.153}, "H15": {"Vzz_1e21_V_per_m2": 2.91, "asymmetry": 0.07, "isotope": "2H", "quadrupole_coupling_size_MHz": 0.201, "highest_NQR_line_MHz": 0.154}, "N1": {"Vzz_1e21_V_per_m2": -8.36, "asymmetry": 0.1, "Vzz_axis": "at 87° to the line to its nearest atom, an H", "isotope": "14N", "quadrupole_coupling_size_MHz": 4.13, "highest_NQR_line_MHz": 3.2}, "N2": {"Vzz_1e21_V_per_m2": -8.37, "asymmetry": 0.42, "Vzz_axis": "at 87° to the line to its nearest atom, an H", "isotope": "14N", "quadrupole_coupling_size_MHz": 4.14, "highest_NQR_line_MHz": 3.54}, "S": {"Vzz_1e21_V_per_m2": 21.1, "asymmetry": 0.6, "isotope": "33S", "quadrupole_coupling_size_MHz": 35.3, "highest_NQR_line_MHz": 18.7}, "F1": {"Vzz_1e21_V_per_m2": 27.2, "asymmetry": 0.06}, "F2": {"Vzz_1e21_V_per_m2": 27.3, "asymmetry": 0.07}, "F3": {"Vzz_1e21_V_per_m2": 27.3, "asymmetry": 0.05}}}, "ground_state": {"method": "r²SCAN+rVV10", "program": "dft", "energy_above_hull_meV_per_atom": 226, "magnetic_order": "none"}, "notes_on_the_results": {"notes": ["By Löwdin's projections, N1's p orbital along the axis of Vzz holds 1.61 electrons, and the two across it 1.23 each on average; N2's p orbital along the axis of Vzz holds 1.61 electrons, and the two across it 1.23 each on average. These counts move charge from anions to cations, so they compare only between sites with like neighbours, and to about 0.03 electron. In our tests such counts followed large changes of a gradient, but not always those of about 10%.", "The remaining notes are on the crystal's structure and ground state.", "The crystal's relaxation moved far from the starting structure.", "Its volume ends 10% smaller and its cell's a ends 7% shorter than in the measured structure from which it began. The calculation leaves out thermal and zero-point expansion."]}, "run_times": {"this_property": ["r²SCAN+rVV10 single point with electric field gradients (74 atoms, 60 k-points): 36 s on 16 vCPUs (Intel Xeon).", "r²SCAN+rVV10 single point (74 atoms, 60 k-points): 28 s on 16 vCPUs (AMD EPYC).", "Together these used 17 vCPU-minutes."]}}